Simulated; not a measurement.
{"material": "amorphous Zr₅₈Cu₂₆Ni₁₆", "family": "amorphous metals", "design": {"base": "Zr", "second": "Cu", "second_percent": 26, "third": "Ni", "third_percent": 16, "fourth": null, "fourth_percent": 0}, "nominal_atomic_percent": {"Cu": 26.0, "Ni": 16.0, "Zr": 58.0}, "method": "The learned potential PET-MAD-S 1.6 cooled 6 melts of about 100 atoms (starting temperature 1700 to 2000 K) at 14 to 15 K/ps, with its pressure corrected to DFT's, to 45% of their starting temperature, and then to 300 K in a few ps. r²SCAN then relaxed each glass's atoms and volume at 0 K. So fast a quench leaves more disorder than a real glass has, and the composition may really crystallise or unmix. VASP then calculated the cells in r²SCAN at one k-point, without spin. A cell counts as relaxed if no force is over 0.15 eV/Å. A learned potential proposes how the ions follow a strain, and directions in which it slides are pinned. That can leave one cell's modulus a fifth too high. The moduli are Voigt's averages, an upper bound. Neighbours are counted within the mean of their solid-angle shells, and their means are over the atoms. The mean bond length averages each kind of bond's median. In the list of neighbours alone, the pairs of Zr with any metal are instead counted up to the first minimum in each pair's radial distribution function, pooled over our metallic glasses: 3.82 Å for Cu–Zr, 3.74 Å for Ni–Zr and 4.18 Å for Zr–Zr. Those minima are broad, and cutoffs that were 0.1 Å shorter would lower the count around Zr by 2%. The longest of those pairs needn't touch. The solid-angle shells leave out a large atom's furthest neighbours, so the mean coordination number is under this list's average of 13.2, and the mean bond length is shorter than it would be over this list's pairs. Counts up to those minima weren't in the check against measurements. The formation energy is from the elements' crystals and molecules, whose runs had their own cutoff and k-meshes, with no correction.", "check_against_measurements": {"summary": "Against measurements on amorphous metals, this method's mean error, and its root-mean-square error in a change, were: density 3% high and 9% (31 cases); Young's modulus 9% low and 17% (58 cases, and 2 with no value). Over amorphous materials of all sorts, they were 1% high and 2% for 50 bond lengths, and 1% high and 13% for 53 coordination numbers. No formation energy or thermal conductivity was compared. Magnetisations were compared almost only for alloys rich in Fe, Co and Ni. The spins start parallel, so a dilute alloy can keep a moment here and really be no ferromagnet, as Co₄₅Y₅₅ did, with 0.12 T.", "properties": {"density": {"bar": "missed, with an error in a change of 9%, against a bar of 5.5% and 80% for predicting no change", "least_change_taken_as_resolved": "10%"}, "Young's modulus": {"bar": "missed, with an error in a change of 17% (20% among films), against a bar of 11% and 81% for predicting no change", "least_change_taken_as_resolved": "22%"}}}, "density_g_per_cm3": {"mean": 7.225, "standard_error": 0.007, "cells": 6}, "youngs_modulus_gpa": null, "mean_coordination": {"mean": 12.127, "standard_error": 0.039, "cells": 6}, "mean_bond_length_angstrom": {"mean": 2.946, "standard_error": 0.002, "cells": 6}, "formation_energy_ev_per_atom": {"mean": -0.11, "standard_error": 0.005, "cells": 6}, "reuss_lower_bound_on_youngs_modulus_gpa": null, "neighbours": {"Cu": {"Cu": {"number": 2.346, "median_distance_angstrom": 2.575}, "Ni": {"number": 1.077, "median_distance_angstrom": 2.582}, "Zr": {"number": 7.558, "median_distance_angstrom": 2.845}}, "Ni": {"Cu": {"number": 1.75, "median_distance_angstrom": 2.582}, "Ni": {"number": 1.083, "median_distance_angstrom": 2.635}, "Zr": {"number": 7.542, "median_distance_angstrom": 2.73}}, "Zr": {"Cu": {"number": 3.388, "median_distance_angstrom": 2.845}, "Ni": {"number": 2.08, "median_distance_angstrom": 2.73}, "Zr": {"number": 9.557, "median_distance_angstrom": 3.294}}}, "notes_on_the_results": {"why_null": "Values of youngs_modulus_gpa and reuss_lower_bound_on_youngs_modulus_gpa that aren't known to be sound are left out."}, "run_times": ["melt and quench on the learned potential PET-MAD-S 1.6 (with VASP's single points, to correct its pressure), 6 runs (100 atoms): 7,160 to 8,656 s each on 4 vCPUs (AMD EPYC).", "r²SCAN relaxation in VASP, 6 runs (100 atoms): 1,560 to 6,639 s each on 16 vCPUs (AMD EPYC, Intel Xeon).", "r²SCAN elastic constants in VASP, 6 runs (100 atoms): 1,780 to 4,106 s each on 16 vCPUs (AMD EPYC, Intel Xeon)."]}